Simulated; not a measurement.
{"what": "Modifying a surface, as before an etch: added F, on bare Ge(100), with buckled dimers (p(2×2))", "coverage": "16 F atoms in the cell, which is 12.5 per nm², or 2 for each (1×1) cell of the unreconstructed face", "series": "The coverage changes, through 2, 4, 6, 8, 10, 12, 16 and 20 in the cell.", "method": "Plane-wave PAW DFT in our DFT code, with a smooth cutoff centred on 570 eV, a Γ-centred 3×3 mesh, a dipole correction, and Gaussian smearing of 0.02 eV, extrapolated to zero. Slabs and gases were relaxed in r²SCAN+rVV10. RPBE, rev-vdW-DF2 and HSE06 are single points on the r²SCAN+rVV10 structures and lattice, and of those only rev-vdW-DF2 has dispersion. The cell keeps the untreated lattice, so a modified layer can be strained. Energies have no zero-point, thermal or spin–orbit terms, and none is a barrier. Each slab's energy had a search for lower electronic states, spin-polarised ones included (a lighter one in HSE06). Each gas is the lowest of a few shapes, in each functional's own lowest spin, which needn't be the measured ground state.", "starting_surface": "Ge₅₆H₁₆, over 128.0 Å². The slab was cut from the bulk crystal, with 7 atomic layers and an H-capped back. The lowest 2 layers and their H are held. The p(2×2) buckling stands in for the real face's closely related c(4×2).", "search": "Basin hopping with short anneals, on the learned potentials PET-MAD-XS and PET-MAD-S (1.6), which have no spin, tried 17,000 structures, with the added atoms on the surface, in its bonds and beneath it. From the lowest, 200 more were tried on another learned potential. The lowest structures on like materials, at a neighbouring coverage (after a further search) and with other added elements were also tried here, first on a learned potential. The surface's own atoms could move, but none was added or lost. A structure didn't count if a molecule had come off, if two like added atoms had bonded, if one lay among the held atoms, or if it stood over 6 Å above the starting top. DFT calculated 20 of them and relaxed 2, with PET-MAD-S choosing the optimiser's steps. The lowest in this cell needn't be the real surface's form, nor one that it can reach.", "known_errors": "This kind's check against measurements passed for structures, and missed for energies and levels. In r²SCAN+rVV10, 25 bond lengths of adatoms on metals, Si and Ge were off by a mean 1.3% (0.03 Å), and the commonest site was right in all 30 layers, though for I on Ni(100) the lowest structure was a rebuilt one, and not the measured overlayer. It overbound H, O, Cl and I on metals by a mean 12% of the bond to the free atom (0.41 eV in 14 cases, against a mark of 8%), and by 28% in the four with a halogen. On those 14, rev-vdW-DF2 erred by 12% and RPBE by 5%. They take the lowest calculated coverage, which can be below the measured one. In r²SCAN+rVV10, eight changes of a work function, ionisation energy or electron affinity were off by a mean 38% (0.51 eV, against a mark of 25%), and 11 of 12 measured signs were right. The largest error was 87% (2.6 eV), for O on diamond, where the search found a rebuilt layer that the real surface needn't have. No binding energy was checked on a semiconductor. Against nine measured enthalpies of reactions among main-group gases, the bare electronic energies were off by a mean 2% (0.16 eV) in r²SCAN+rVV10, 8% in RPBE, 5% in rev-vdW-DF2 and 2% in HSE06. Against four of tungsten's fluorides, which also lack spin–orbit coupling, r²SCAN+rVV10 overbound by a mean 7% (0.9 eV). Removal energies haven't been checked against measurements, and aren't etch rates. They can jump by several eV between coverages, with how well the hole heals. Of about 1,600 whose remaining atoms another calculation also reached, a fifth were over 10% lower with the rest in its lowest known form. RPBE's removal energies can be far below the others'. In one test each on Si, TiN and HfO₂, relaxing the slabs in RPBE at its own volume raised them by 1, 5 and 19% (up to 0.65 eV), which closed under a fifth of that difference. A second search, twice as hard and from another seed, ended over 0.05 eV a cell above or below the first in 3 of 78 plain overlayers, and in 33 of 76 rebuilt layers. Those 33 differed by a median 3% of the mean reaction energy (0.04 eV), and four by over 10%. On the same structures and one k-point, VASP differed from our DFT code by a mean 0.7% in both 173 reaction energies (0.01 eV) and 100 removal energies (0.03 eV). Lower structures can still have been missed. A rebuilt layer's shift of levels depends on the structure that its search ended in, which all the methods share. In 76 such layers a second search moved it by a mean 22% (0.24 eV) in r²SCAN+rVV10, and by up to 2 eV, with a change of sign. It moved 78 plain overlayers' shifts by a mean 4%, and seven of those by 0.05 to 0.5 eV.", "lowest_structure_in_r²SCAN+rVV10": "Back bonds broken in the cell: 4. Added atoms that lie beneath a neighbour: 0.", "reaction_energies_eV (negative is downhill)": [{"reaction": "1/2 F₂(g) → F(surface)", "mean_from_the_starting_surface": {"r²SCAN+rVV10": -3.6, "RPBE": -3.05, "rev-vdW-DF2": -3.32, "HSE06": -3.43}, "methods_on_its_sign": "they agree", "mean_from_12_to_16_in_the_cell": {"r²SCAN+rVV10": -3.44, "RPBE": -2.79, "rev-vdW-DF2": -3.17, "HSE06": -3.2}}, {"reaction": "F(g) → F(surface)", "mean_from_the_starting_surface": {"r²SCAN+rVV10": -4.47, "RPBE": -4.03, "rev-vdW-DF2": -4.5, "HSE06": -4.2}, "methods_on_its_sign": "they agree"}, {"reaction": "HF(g) → F(surface) + 1/2 H₂(g)", "mean_from_the_starting_surface": {"r²SCAN+rVV10": -0.79, "RPBE": -0.35, "rev-vdW-DF2": -0.61, "HSE06": -0.52}, "methods_on_its_sign": "they agree"}], "taking_off_an_atom": {"about": "The energy to take one atom of the surface into the gas, alone or with ligands from within 5 Å. PET-MAD-S ranked up to 12 unlike atoms that have enough within that reach, mostly with only their own and the nearest others, and DFT relaxed what the easiest of those left behind. That had no further search, so each value is an upper bound on its reaction's energy in this cell. A lone atom was taken from a modified site. Bonds and moves are net changes, since a like atom can drop into the hole. Only these products were tried.", "from_this_surface": [{"leaves_as": "GeF(g)", "its_unpaired_electrons_in_r²SCAN+rVV10": 1, "energy_eV": {"r²SCAN+rVV10": 4.3, "RPBE": 2.43, "rev-vdW-DF2": 3.16, "HSE06": 4.14}, "methods_on_the_sign": "they agree", "bonds_cut": {"Ge–Ge": 2, "Ge–F": 2}, "net_bonds_gained_by_the_rest": {"Ge–Ge": 1}, "its_ligands": "It had 1 of its 1 ligand already.", "atoms_tried": 3, "largest_move_of_the_rest_Å": 0.61, "doubts": ["Some of these results are doubtful; see the notes after them."], "notes_on_the_results": {"doubts": ["It has little or no gap in r²SCAN+rVV10, and the mesh was chosen for a slab with one."]}}, {"leaves_as": "GeF₂(g)", "its_unpaired_electrons_in_r²SCAN+rVV10": 0, "energy_eV": {"r²SCAN+rVV10": 1.91, "RPBE": -0.02, "rev-vdW-DF2": 0.9, "HSE06": 1.38}, "methods_on_the_sign": "too near zero to tell", "bonds_cut": {"Ge–Ge": 2, "Ge–F": 2}, "net_bonds_gained_by_the_rest": {"Ge–F": -1}, "its_ligands": "It had 2 of its 2 ligands already.", "atoms_tried": 3, "largest_move_of_the_rest_Å": 1.05}, {"leaves_as": "GeF₄(g)", "its_unpaired_electrons_in_r²SCAN+rVV10": 0, "energy_eV": {"r²SCAN+rVV10": 2.22, "RPBE": 0.15, "rev-vdW-DF2": 1.31, "HSE06": 1.51}, "methods_on_the_sign": "they agree", "bonds_cut": {"Ge–Ge": 2, "Ge–F": 3}, "net_bonds_gained_by_the_rest": {"Ge–F": -1}, "its_ligands": "It had 3 of its 4 ligands, and took 1 from other atoms.", "atoms_tried": 2, "largest_move_of_the_rest_Å": 0.85}], "from_the_starting_surface": [{"leaves_as": "Ge(g)", "its_unpaired_electrons_in_r²SCAN+rVV10": 2, "energy_eV": {"r²SCAN+rVV10": 5.17, "RPBE": 4.04, "rev-vdW-DF2": 4.58, "HSE06": 4.93}, "methods_on_the_sign": "they agree", "bonds_cut": {"Ge–Ge": 3}, "atoms_tried": 4, "largest_move_of_the_rest_Å": 0.74}]}, "the_modified_layer": {"about": "All in r²SCAN+rVV10, as means over each group. For the surface's own atoms, two numbers are the values before and after the modification. Bonds are judged by distance. A back bond joins two of the starting surface's atoms, other than H and terminal groups, and counts as broken once it's 25% longer or another atom has gone into it. ICOHP (more negative for a stronger covalent bond, and not a bond energy) and the bond order ICOBI come from our DFT code's own, still provisional projection, and compare only between bonds of the same elements. Bader's charges are left out where their basins are in doubt. Löwdin's depend on the projection, and show only trends.", "added_atoms": [{"atoms": "8 F, bonded to 2 Ge", "height_over_those_Å": 0.05, "Bader_charge_e": -0.79, "Löwdin_charge_e": -0.49, "F–Ge": {"length_Å": 2.001, "range_Å": [1.91, 2.09], "ICOHP_eV": -3.59, "ICOBI": 0.32}}, {"atoms": "8 F, bonded to 1 Ge", "height_over_those_Å": 1.7, "Bader_charge_e": -0.67, "Löwdin_charge_e": -0.42, "F–Ge": {"length_Å": 1.706, "ICOHP_eV": -7.79, "ICOBI": 0.74}}], "lowest_and_highest_added_atom_over_the_starting_top_Å": [-0.31, 1.34], "mean_distance_to_the_nearest_like_added_atom_Å": {"F": 2.59}, "the_surface's_atoms": [{"atoms": "8 Ge, bonded to 3 F of the added atoms", "rise_Å": 0.05, "Bader_charge_e": [0.07, 1.4], "change_of_Löwdin_charge_e": 1.06, "back_bonds_an_atom": {"before": 3.0, "kept": 2.0, "broken": 1.0}, "kept_back_bonds": {"to": "Ge", "length_Å": [2.484, 2.406], "ICOHP_eV": [-4.96, -5.62], "ICOBI": [0.89, 0.844]}}], "broken_back_bonds_in_the_cell": 4}, "levels_eV": {"about": "The edges are the highest filled and lowest empty levels on the mesh, from the vacuum over the top face. The whole slab's are often states of its untreated back. They are a thin slab's, which may be surface states, and aren't the bulk's ionisation energy or electron affinity.", "edges": {"r²SCAN+rVV10": {"before": {"whole_slab": [-4.97, -4.65]}, "after": {"whole_slab": [-7.27, -6.14]}}, "HSE06": {"before": {"whole_slab": [-5.07, -4.41]}, "after": {"whole_slab": [-7.62, -6.06]}}}, "rise_of_the_vacuum_level_over_the_held_atoms'_potential": {"r²SCAN+rVV10": 2.51, "RPBE": 2.48, "rev-vdW-DF2": 2.58, "HSE06": 2.71}}, "other_structures": {"others_that_r²SCAN+rVV10_relaxed_to_within_0.01_to_0.2_eV_a_cell": 0}, "structure": {"about": "Relaxed in r²SCAN+rVV10, in Cartesian Å, and without its 48 deepest atoms.", "cell": [[11.313, 0.0, 0.0], [0.0, 11.313, 0.0], [0.0, 0.0, 29.0]], "added": ["F 11.31 0.00 13.01", "F 5.65 0.00 13.01", "F 8.48 8.49 13.01", "F 2.82 8.49 13.01", "F 11.31 5.66 13.01", "F 8.48 2.83 13.01", "F 5.65 5.66 13.01", "F 2.82 2.83 13.01", "F 9.89 1.42 11.36", "F 4.24 7.07 11.36", "F 9.89 7.07 11.36", "F 4.24 1.42 11.36", "F 7.06 9.90 11.36", "F 7.06 4.25 11.36", "F 1.41 9.90 11.36", "F 1.41 4.25 11.36"], "others": ["Ge 5.71 5.60 11.31", "Ge 5.71 11.25 11.31", "Ge 8.54 8.42 11.31", "Ge 8.54 2.77 11.31", "Ge 0.06 11.25 11.31", "Ge 2.88 8.42 11.31", "Ge 0.06 5.60 11.31", "Ge 2.88 2.77 11.31", "Ge 4.23 9.91 9.98", "Ge 7.06 7.08 9.98", "Ge 7.06 1.42 9.98", "Ge 9.89 9.91 9.98", "Ge 9.89 4.25 9.98", "Ge 1.40 1.42 9.98", "Ge 1.40 7.08 9.98", "Ge 4.23 4.25 9.98", "Ge 5.65 8.49 8.58", "Ge 2.82 5.66 8.58", "Ge 8.48 0.01 8.58", "Ge 11.30 2.84 8.58", "Ge 2.82 0.01 8.58", "Ge 5.65 2.84 8.58", "Ge 8.48 5.66 8.58", "Ge 11.30 8.49 8.58"]}, "run_times": ["r²SCAN+rVV10 relaxation of the starting surface in our DFT code, with other functionals' single points (72 atoms): 644 s on 16 vCPUs (AMD EPYC).", "r²SCAN+rVV10 relaxations of a gas in our DFT code, with other functionals' single points, 8 runs (1 to 5 atoms): 29 to 1,851 s each on 8 vCPUs (AMD EPYC).", "r²SCAN+rVV10 relaxations with the treatment undone, in our DFT code (72 atoms): 218 s on 16 vCPUs (AMD EPYC 9755).", "r²SCAN+rVV10 relaxations of the surfaces that products leave behind, in our DFT code, with other functionals' single points (71 atoms): 2,861 s on 16 vCPUs (AMD EPYC).", "HSE06 single points in our DFT code, from r²SCAN+rVV10's states, 2 runs (71 to 86 atoms): 132 to 177 s each on one H200.", "basin hopping on the learned potentials PET-MAD-XS and PET-MAD-S (1.6), 3 runs (88 atoms): 1,690 to 2,713 s each on 16 vCPUs (AMD EPYC).", "random changes to structures, with no calculation: 6 s on 4 vCPUs (AMD EPYC).", "relaxations with a learned potential, and not DFT, 5 runs (88 atoms): 1 to 27 s each on one shared H100.", "r²SCAN+rVV10 relaxations of a coverage's candidates in our DFT code, with other functionals' single points (88 atoms): 2,278 s on 16 vCPUs (AMD EPYC).", "r²SCAN+rVV10 relaxations of the surfaces that products leave behind, in our DFT code, with other functionals' single points (83 atoms): 4,836 s on 32 vCPUs (AMD EPYC).", "a look for atoms to remove, on the learned potential PET-MAD-S (1.6): 120 s on 32 vCPUs (AMD EPYC 9755)."]}